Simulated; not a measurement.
{"material": "CuZn(110) on Y₂SiO₅(001) (X2 oxyorthosilicate structure)", "family": "metal films on oxides and halides", "design": {"metal": "CuZn(110)", "substrate": "Y2SiO5(001)"}, "interface": "CuZn(110) on Y₂SiO₅(001) (X2 oxyorthosilicate structure)", "metal_structure": "caesium chloride", "model": "A clean film on a clean face, at 0 K. It is strained to a common cell with at least six of its atoms to a layer, and never to a smaller one or a multiple of that, even where the two lattices match, so it usually meets the face at many different sites. The work of adhesion is the work to part them, or twice the metal's surface energy if that is less. The contact angle follows from it by the Young–Dupré equation.", "method": "r²SCAN+rVV10 with PAW at 450 eV, in the DFT code. The learned potential PET-MAD searched for the face's reconstruction and the film's placing, and DFT relaxed the lowest that it found, with the ceramic's lower half held and the film's outer layers rigid. There is no dipole correction. Each material's crystal and surface energy, and an insulator's band edges, were calculated once beforehand, and aren't among this design's timed runs.", "check_against_measurements": {"summary": "The work of adhesion was compared with published wetting, mostly read at second hand (Harding 1970, Ogino 1973, Li 1992, Gladkikh 2015, and others). Nearly all is of liquid drops, whose works were divided by 0.78, the median ratio of the liquids' measured tensions to the calculated surface energies. On 46 pairs, changes were 0.73 J/m² off, against 0.84 for predicting none, but changes of substrate alone were no better than predicting none, and Fe, Co and Ni on silica came out about 1 J/m² too low. So the least change is supported only for a change of metal. A single contact angle, fitted to all pairs, does better, at 0.60. Pairs that reacted in the laboratory were left out, though some are allowed here, such as Ti on MgO. The angle was not scored, and the height and the barrier are unchecked. Three pairs that were found later, on Y₂O₃ and BaTiO₃, were missed by 0.4 to 0.6 J/m², and leave those figures nearly as they are. Only 16 of the listed crystals were compared, so the rest are unchecked, as are films of Sb, Bi and compounds.", "properties": {"work of adhesion": {"bar": "missed, with an error in a change of 0.73 J/m² where at most 0.45 was allowed, and 73% of signs right where 80% were needed", "least_change_taken_as_resolved": "0.8 J/m²"}}, "failed": {"a work of adhesion's change between two substrates": "an error in a change of 0.68 J/m², against a bar of 0.45 and 0.60 for predicting no change"}}, "known_limit": "The work to part is the strained film's, while the metal's surface energy is the unstrained one. The contact angle, the cap on the work of adhesion and any interface energy therefore mix the two, and may be biased where the strain changes the film's area by over 5%, as it does in this cell. The size of that bias wasn't calculated.", "warnings": ["The film is perfectly ordered, and none of its elements is let gather at a face. Its contact angle is only formal."], "caution": "Some of these results are doubtful; see the notes after them.", "work_of_adhesion_J_per_m2": 1.3, "work_to_part_J_per_m2": 1.3, "work_to_part_before_sides_relax_J_per_m2": 1.81, "work_to_part_by_PET_MAD_J_per_m2": 1.07, "given_back_as_sides_relax_J_per_m2": {"film": 0.18, "ceramic": 0.33}, "contact_angle_degrees": 101, "metal_surface_energy_J_per_m2": 1.61, "ceramic_surface_energy_mean_of_both_faces_J_per_m2": 1.57, "first_layer_above_highest_ceramic_atom_angstrom": 2.44, "first_layer_to_nearest_ceramic_atom": {"Cu–Y": {"least_angstrom": 3.07, "mean_angstrom": 3.81, "film_atoms": 10, "film_atoms_near_the_least": 3, "near_means_within_angstrom": 0.35}, "Cu–O": {"least_angstrom": 3.2, "mean_angstrom": 3.51, "film_atoms": 10, "film_atoms_near_the_least": 7, "near_means_within_angstrom": 0.35}, "Cu–Si": {"least_angstrom": 4.13, "mean_angstrom": 4.8, "film_atoms": 10, "film_atoms_near_the_least": 2, "near_means_within_angstrom": 0.35}, "Zn–Y": {"least_angstrom": 3.1, "mean_angstrom": 3.47, "film_atoms": 8, "film_atoms_near_the_least": 4, "near_means_within_angstrom": 0.35}, "Zn–O": {"least_angstrom": 1.95, "mean_angstrom": 3.0, "film_atoms": 8, "film_atoms_near_the_least": 2, "near_means_within_angstrom": 0.35}, "Zn–Si": {"least_angstrom": 3.36, "mean_angstrom": 4.09, "film_atoms": 8, "film_atoms_near_the_least": 3, "near_means_within_angstrom": 0.35}}, "in_the_top_angstrom_of_a_cell_of_the_bare_face": "4 O and 1 Y", "area_angstrom2": 96.4, "film_principal_strains": [-0.0463, -0.0599], "angle_as_laid_between_film_shortest_in_plane_bond_and_face_shortest_repeat_degrees": 19.7, "k_mesh": [4, 2, 1], "electron_barrier_with_HSE06_edges_eV": 2.84, "ceramic_HSE06_gap_on_its_mesh_eV": 6.59, "barrier_range_over_the_middle_atoms_eV": 0.82, "barrier_definition": "The bulk's HSE06 conduction edge, lined up on the electrostatic potential at the slab's middle atoms, less the slab's r²SCAN+rVV10 Fermi level. The range is the span of those atoms' line-ups. That span is between single sites of a thin, relaxed slab, and isn't the mean's error. In 173 test designs the innermost atoms alone moved the mean by at most about 0.25 eV.", "bulk_HSE06_and_r2SCAN_edges_seconds_on_16_CPUs": 223, "crystals": ["Y₂SiO₅ is indexed in C2/c, with a = 14.403 Å, b = 6.693 Å, c = 10.373 Å, β = 122.2°, as DFT relaxed it. It started from the Crystallography Open Database's entry 1542007, which PET-MAD relaxed first.", "CuZn is indexed in Pm-3m, with a = 2.906 Å, as DFT relaxed it. It started from the Crystallography Open Database's entry 9008814, which PET-MAD relaxed first."], "structure_relaxed_by_PET_MAD": {"cell_angstrom": [[-2.82, 6.069, 0.0], [-13.061, -6.069, 0.0], [0.0, 0.0, 27.764]], "elements": ["Y", "Y", "O", "O", "O", "O", "O", "O", "Y", "Y", "O", "O", "O", "O", "Si", "Si", "Si", "Si", "O", "O", "O", "O", "Y", "Y", "O", "O", "O", "O", "O", "O", "Y", "Y", "Y", "Y", "O", "O", "O", "O", "O", "O", "Y", "Y", "O", "O", "O", "O", "Si", "Si", "Si", "Si", "O", "O", "O", "O", "Y", "Y", "O", "O", "O", "O", "O", "O", "Y", "Y", "Zn", "Zn", "Zn", "Zn", "Zn", "Zn", "Zn", "Zn", "Zn", "Cu", "Cu", "Cu", "Cu", "Cu", "Cu", "Cu", "Cu", "Cu", "Zn", "Zn", "Zn", "Zn", "Zn", "Zn", "Zn", "Zn", "Zn", "Cu", "Cu", "Cu", "Cu", "Cu", "Cu", "Cu", "Cu", "Cu", "Zn", "Zn", "Zn", "Zn", "Zn", "Zn", "Zn", "Zn", "Zn", "Cu", "Cu", "Cu", "Cu", "Cu", "Cu", "Cu", "Cu", "Cu", "Zn", "Zn", "Zn", "Zn", "Zn", "Zn", "Zn", "Zn", "Zn", "Cu", "Cu", "Cu", "Cu", "Cu", "Cu", "Cu", "Cu", "Cu"], "positions_angstrom": [[-6.701, -1.059, 5.669], [-14.642, -1.059, 5.669], [-1.006, -0.247, 5.5], [-8.947, -0.247, 5.5], [-8.597, 3.099, 5.752], [-13.717, -2.97, 5.752], [-5.97, 0.931, 6.25], [-11.09, -5.138, 6.25], [-2.025, 1.644, 6.514], [-9.966, 1.644, 6.514], [-5.805, 4.149, 6.462], [-10.925, -1.92, 6.462], [-3.113, 3.674, 6.711], [-8.233, -2.395, 6.711], [-4.363, 4.751, 6.63], [-9.483, -1.318, 6.63], [-5.326, 0.547, 7.696], [-13.267, 0.547, 7.696], [-5.717, -1.07, 7.769], [-13.658, -1.07, 7.769], [-3.75, 0.838, 7.824], [-11.691, 0.838, 7.824], [-7.203, 3.062, 7.683], [-12.323, -3.008, 7.683], [-1.32, -0.473, 8.027], [-9.261, -0.473, 8.027], [-1.316, 2.332, 8.432], [-9.256, 2.332, 8.432], [-6.22, 1.272, 8.832], [-11.341, -4.798, 8.832], [-2.437, 4.365, 9.018], [-7.558, -1.705, 9.018], [-2.324, 0.828, 9.649], [-10.256, 0.829, 9.65], [-6.64, 3.75, 9.798], [-11.735, -2.31, 9.712], [-3.478, 2.837, 10.294], [-8.588, -3.197, 10.358], [-3.384, 5.778, 10.628], [-8.343, -0.119, 10.459], [-5.499, 2.026, 10.822], [-10.617, -3.999, 10.862], [-6.181, -1.811, 11.019], [-14.11, -1.805, 10.934], [-4.201, 0.063, 10.92], [-12.128, 0.056, 10.864], [-4.593, -1.55, 10.994], [-12.513, -1.549, 10.909], [-0.465, 0.436, 12.082], [-8.302, 0.419, 11.983], [-1.769, 1.443, 12.064], [-9.671, 1.338, 12.029], [-6.977, 1.24, 12.351], [-12.097, -4.964, 12.335], [-2.745, 3.466, 12.303], [-7.795, -2.751, 12.409], [-6.626, 4.111, 12.386], [-11.696, -2.056, 12.24], [-4.382, 2.095, 12.872], [-9.411, -4.194, 12.872], [-3.794, 5.368, 13.149], [-8.774, -0.808, 12.957], [-3.323, 0.136, 13.148], [-11.081, -0.122, 13.085], [-8.036, 0.356, 15.633], [-10.418, 1.494, 15.755], [-12.239, -2.563, 15.528], [-13.813, 1.571, 13.965], [-14.598, -1.535, 15.69], [-16.511, -5.388, 16.043], [-16.982, -0.454, 15.458], [-19.3, -3.491, 13.8], [-8.465, 5.311, 15.67], [-5.88, 1.757, 16.035], [-8.216, 2.843, 15.789], [-10.199, -1.018, 15.914], [-10.593, 3.964, 15.923], [-12.535, -0.051, 15.793], [-14.427, -4.016, 15.707], [-14.938, 0.961, 15.934], [-16.745, -2.925, 15.843], [-19.158, -1.831, 15.822], [-6.612, 0.476, 18.061], [-9.009, 1.655, 18.016], [-10.931, -2.24, 17.988], [-11.387, 2.784, 18.037], [-13.475, 0.994, 17.96], [-15.308, -2.995, 17.986], [-15.8, 2.053, 17.958], [-17.701, -1.866, 17.952], [-20.072, -0.713, 18.079], [-9.195, 4.102, 18.027], [-8.793, -0.811, 18.008], [-12.78, 2.511, 16.009], [-11.155, 0.246, 17.989], [-13.241, -1.476, 17.928], [-17.852, 0.602, 18.102], [-15.554, -0.479, 17.938], [-17.461, -4.309, 18.089], [-6.836, 2.929, 18.058], [-7.592, -1.104, 20.209], [-9.983, 0.245, 20.209], [-11.945, -3.127, 20.209], [-12.374, 1.593, 20.209], [-14.337, -1.779, 20.209], [-16.299, -5.15, 20.209], [-16.728, -0.43, 20.209], [-18.691, -3.802, 20.209], [-8.021, 3.616, 20.209], [-5.415, -0.093, 20.209], [-7.806, 1.256, 20.209], [-9.768, -2.116, 20.209], [-10.198, 2.605, 20.209], [-12.16, -0.767, 20.209], [-14.122, -4.139, 20.209], [-14.551, 0.582, 20.209], [-16.514, -2.79, 20.209], [-18.905, -1.441, 20.209], [-6.61, 0.582, 22.264], [-9.002, 1.93, 22.264], [-10.964, -1.441, 22.264], [-11.393, 3.279, 22.264], [-13.356, -0.093, 22.264], [-15.318, -3.464, 22.264], [-15.747, 1.256, 22.264], [-17.709, -2.116, 22.264], [-20.101, -0.767, 22.264], [-9.216, 4.291, 22.264], [-8.787, -0.43, 22.264], [-13.57, 2.268, 22.264], [-11.179, 0.919, 22.264], [-13.141, -2.453, 22.264], [-17.924, 0.244, 22.264], [-15.532, -1.104, 22.264], [-17.495, -4.476, 22.264], [-6.825, 2.942, 22.264]]}, "structure_relaxed_by_DFT": {"cell_angstrom": [[-2.82, 6.069, 0.0], [-13.061, -6.069, 0.0], [0.0, 0.0, 27.764]], "elements": ["Y", "Y", "O", "O", "O", "O", "O", "O", "Y", "Y", "O", "O", "O", "O", "Si", "Si", "Si", "Si", "O", "O", "O", "O", "Y", "Y", "O", "O", "O", "O", "O", "O", "Y", "Y", "Y", "Y", "O", "O", "O", "O", "O", "O", "Y", "Y", "O", "O", "O", "O", "Si", "Si", "Si", "Si", "O", "O", "O", "O", "Y", "Y", "O", "O", "O", "O", "O", "O", "Y", "Y", "Zn", "Zn", "Zn", "Zn", "Zn", "Zn", "Zn", "Zn", "Zn", "Cu", "Cu", "Cu", "Cu", "Cu", "Cu", "Cu", "Cu", "Cu", "Zn", "Zn", "Zn", "Zn", "Zn", "Zn", "Zn", "Zn", "Zn", "Cu", "Cu", "Cu", "Cu", "Cu", "Cu", "Cu", "Cu", "Cu", "Zn", "Zn", "Zn", "Zn", "Zn", "Zn", "Zn", "Zn", "Zn", "Cu", "Cu", "Cu", "Cu", "Cu", "Cu", "Cu", "Cu", "Cu", "Zn", "Zn", "Zn", "Zn", "Zn", "Zn", "Zn", "Zn", "Zn", "Cu", "Cu", "Cu", "Cu", "Cu", "Cu", "Cu", "Cu", "Cu"], "positions_angstrom": [[-6.701, -1.059, 5.669], [-14.642, -1.059, 5.669], [-1.006, -0.247, 5.5], [-8.947, -0.247, 5.5], [-8.597, 3.099, 5.752], [-13.717, -2.97, 5.752], [-5.97, 0.931, 6.25], [-11.09, -5.138, 6.25], [-2.025, 1.644, 6.514], [-9.966, 1.644, 6.514], [-5.805, 4.149, 6.462], [-10.925, -1.92, 6.462], [-3.113, 3.674, 6.711], [-8.233, -2.395, 6.711], [-4.363, 4.751, 6.63], [-9.483, -1.318, 6.63], [-5.326, 0.547, 7.696], [-13.267, 0.547, 7.696], [-5.717, -1.07, 7.769], [-13.658, -1.07, 7.769], [-3.75, 0.838, 7.824], [-11.691, 0.838, 7.824], [-7.203, 3.062, 7.683], [-12.323, -3.008, 7.683], [-1.32, -0.473, 8.027], [-9.261, -0.473, 8.027], [-1.316, 2.332, 8.432], [-9.256, 2.332, 8.432], [-6.22, 1.272, 8.832], [-11.341, -4.798, 8.832], [-2.437, 4.365, 9.018], [-7.558, -1.705, 9.018], [-2.33, 0.832, 9.648], [-10.265, 0.831, 9.65], [-6.638, 3.752, 9.782], [-11.734, -2.305, 9.699], [-3.478, 2.842, 10.279], [-8.595, -3.198, 10.327], [-3.364, 5.805, 10.578], [-8.344, -0.12, 10.447], [-5.495, 2.035, 10.82], [-10.618, -3.996, 10.849], [-6.179, -1.815, 10.998], [-14.103, -1.812, 10.926], [-4.206, 0.064, 10.906], [-12.137, 0.063, 10.842], [-4.59, -1.547, 10.979], [-12.508, -1.541, 10.9], [-0.459, 0.43, 12.05], [-8.306, 0.429, 11.971], [-1.76, 1.44, 12.033], [-9.674, 1.351, 12.002], [-6.976, 1.245, 12.335], [-12.089, -4.971, 12.314], [-2.736, 3.458, 12.303], [-7.811, -2.74, 12.378], [-6.62, 4.102, 12.367], [-11.676, -2.046, 12.224], [-4.372, 2.096, 12.847], [-9.408, -4.187, 12.842], [-3.792, 5.342, 13.088], [-8.78, -0.803, 12.937], [-3.297, 0.123, 13.134], [-11.073, -0.114, 13.094], [-8.031, 0.337, 15.688], [-10.415, 1.465, 15.776], [-12.253, -2.572, 15.537], [-13.819, 1.618, 13.93], [-14.622, -1.541, 15.658], [-16.519, -5.399, 16.011], [-16.997, -0.459, 15.587], [-19.267, -3.484, 13.784], [-8.458, 5.29, 15.7], [-5.874, 1.742, 16.01], [-8.216, 2.831, 15.792], [-10.189, -1.039, 15.915], [-10.601, 3.942, 15.925], [-12.54, -0.056, 15.788], [-14.43, -4.023, 15.77], [-14.924, 0.953, 15.895], [-16.774, -2.944, 15.847], [-19.156, -1.863, 15.823], [-6.616, 0.455, 18.032], [-9.01, 1.637, 17.997], [-10.946, -2.27, 17.945], [-11.396, 2.765, 18.007], [-13.474, 1.026, 17.927], [-15.309, -2.987, 17.962], [-15.799, 2.061, 17.918], [-17.699, -1.878, 17.952], [-20.078, -0.731, 18.043], [-9.21, 4.084, 18.012], [-8.812, -0.836, 18.004], [-12.753, 2.51, 15.94], [-11.168, 0.222, 17.974], [-13.242, -1.458, 17.889], [-17.85, 0.602, 18.058], [-15.544, -0.473, 17.922], [-17.459, -4.322, 18.057], [-6.84, 2.913, 18.03], [-7.588, -1.13, 20.163], [-9.979, 0.219, 20.163], [-11.942, -3.153, 20.163], [-12.37, 1.568, 20.163], [-14.333, -1.804, 20.163], [-16.295, -5.176, 20.163], [-16.724, -0.455, 20.163], [-18.687, -3.827, 20.163], [-8.017, 3.591, 20.163], [-5.411, -0.118, 20.163], [-7.802, 1.231, 20.163], [-9.765, -2.141, 20.163], [-10.194, 2.579, 20.163], [-12.156, -0.792, 20.163], [-14.118, -4.164, 20.163], [-14.547, 0.556, 20.163], [-16.51, -2.816, 20.163], [-18.901, -1.467, 20.163], [-6.607, 0.556, 22.218], [-8.998, 1.905, 22.218], [-10.96, -1.467, 22.218], [-11.389, 3.254, 22.218], [-13.352, -0.118, 22.218], [-15.314, -3.49, 22.218], [-15.743, 1.231, 22.218], [-17.706, -2.141, 22.218], [-20.097, -0.792, 22.218], [-9.212, 4.265, 22.218], [-8.783, -0.455, 22.218], [-13.566, 2.242, 22.218], [-11.175, 0.894, 22.218], [-13.137, -2.478, 22.218], [-17.92, 0.219, 22.218], [-15.528, -1.13, 22.218], [-17.491, -4.502, 22.218], [-6.821, 2.917, 22.218]]}, "notes_on_the_results": {"warnings": ["The first layer's atoms have moved sideways against one another by 0.8 Å in rms, so that layer has turned or rearranged under the rest of the film, and the results are for that structure. In PET-MAD this placing takes 1.07 J/m² to part, against a median of 0.85 for all 16.", "The first layer has been pulled out of shape. For 1 of its 9 Zn, the nearest atom of the film's other layers is 4.31 Å away, against 2.47 Å as it was laid. Parting the film just behind that layer wasn't calculated.", "Relaxed from where they part, the two sides would give 1.38 J/m². The work to part is less, since a side lies lower when it's relaxed as it was first made.", "In every placing that PET-MAD tried, some atom left its layer, so this interface is not abrupt."]}, "run_times": ["search of a film's placings with PET-MAD (136 atoms): 165 s on 16 vCPUs (Intel Xeon).", "r²SCAN+rVV10 relaxation of a slab, 5 runs (64 to 136 atoms): 55 to 1,208 s each on 16 vCPUs (AMD EPYC, Intel Xeon).", "r²SCAN+rVV10 levels of a slab (136 atoms): 163 s on 16 vCPUs (Intel Xeon)."]}